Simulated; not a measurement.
{"formula": "LaSeF", "space_group": "P-6m2", "property": "Raman spectrum", "method": {"name": "harmonic modes at Γ, from force constants, Born charges and Raman tensors by perturbation theory in r²SCAN, with Placzek's formula for a powder's areas at 532 nm and 300 K, off resonance", "program": "The DFT code, with our own scripts for the modes, their symmetries and their areas", "known_error": "In our tests on 40 insulators, half of 110 measured Raman lines were met within 1.4%, and nine in ten within 7%; the line of largest area was the one that is measured strongest in 8 of 10 crystals (whose spectra we took from memory), and no efficiency was set against a measured one."}, "notes": ["Strongest means of largest area. Widths aren't calculated, and a narrow line may stand taller.", "Only a few kinds of bond are examined in naming a mode's motion, so it may also stretch others.", "Stability away from Γ wasn't calculated.", "The remaining notes are on the crystal's structure and ground state.", "The gap in r²SCAN is typically 20 to 30% too narrow, by our tests."], "caution": "Some of these results are doubtful; see the notes after them.", "structure": {"cell": {"a": 4.199, "c": 4.206}, "sites": [["La", "1a", 0, 0, 0], ["Se", "1d", "1/3", "2/3", 0.5], ["F", "1e", "2/3", "1/3", 0]], "relaxed_in": "r²SCAN", "starting_structure": "a calculated one from the Alexandria database"}, "values": {"lines_allowed_by_symmetry": 2, "strongest_line_cm-1": 129, "strongest_line_percent_of_area": 97, "strongest_line_efficiency_1e-9_per_cm_per_sr": 400, "total_efficiency_1e-9_per_cm_per_sr": 410, "lines": [{"frequency_cm-1": 129, "symmetry": "E′", "area_percent_of_strongest": 100, "kinetic_energy_and_motion": "Se 65%, La 35%"}, {"frequency_cm-1": 304, "symmetry": "E′", "area_percent_of_strongest": 3, "kinetic_energy_and_motion": "F 92%; stretches La–F"}], "optical_modes_by_where_symmetry_allows_them": {"infrared": "2A2″", "Raman and infrared": "2E′"}, "mean_electronic_permittivity": 5.81}, "ground_state": {"method": "r²SCAN", "program": "dft", "energy_above_hull_meV_per_atom": 16, "magnetic_order": "none"}, "notes_on_the_results": {"notes": ["With a least direct gap of only 1.73 eV in r²SCAN, the Raman strengths are rough, and in our test a gap of 1.2 eV gave ZnO the wrong strongest line. They grow fast as a gap narrows, so any error in the gap shows in them, and a laser of 2.33 eV that is near the real gap, or above it, gives other strengths, by resonance.", "Polar modes are given at their transverse frequencies, with only the Raman area that is scattered within about 15 cm⁻¹ of those. Their longitudinal and oblique waves scatter at other frequencies, up to 373 cm⁻¹, and are left out of the lines, the total and the shares.", "The remaining notes are on the crystal's structure and ground state.", "The crystal lies 16 meV per atom above another structure of this formula, one from the Materials Project in space group P6_3/mmc."]}, "run_times": {"this_property": ["r²SCAN DFPT Γ-point phonons, permittivity and Born charges with their ground state (3 atoms, 7×7×7 k-mesh, further k-points of its own for the field's response): 30 s on 4 vCPUs (Intel Xeon).", "r²SCAN DFPT Raman tensors and χ⁽²⁾ with their ground state (3 atoms, 6×6×6 k-mesh, 8×8×8 k-mesh for the density and further k-points of its own for the field's response): 26 s on 16 vCPUs (AMD EPYC).", "Together these used 8.9 vCPU-minutes."]}}